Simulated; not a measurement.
{"formula": "GeS", "space_group": "P2_1/m", "property": "point defect", "of": {"defect": "interstitial H"}, "method": {"name": "r²SCAN+rVV10 supercell at one k-point, searched from several starting structures in PBEsol, corrected for its size, and set against HSE06's band edges", "program": "VASP 6.6.1, with our DFT code for the band edges and the permittivity, and pydefect 0.10.1 for the correction"}, "notes": ["Charges from +1 to −1 were calculated, in a supercell of 48 atoms whose images lie 10.6 Å apart. There, at one mean-value k-point, away from Γ, VASP relaxed twelve defect structures with PBEsol, and then, with r²SCAN+rVV10, the best at each charge that the defect held. A relaxation stops, often at its first step in the second functional, once it is predicted to gain under 4 meV more in the first or 8 meV in the second, and that gain is counted. One that runs out of steps may have up to 50 meV left. The size correction (after Kumagai and Oba) uses a static permittivity of 10 to 40 by axis.", "H₂ is taken as no richer than at 1000 K and 1 bar, and all else is at 0 K. Steam and hydrogen's other gaseous compounds are counted only as solids at 0 K, so in a crystal that hydrogen reduces easily the true formation energy is higher.", "Only the nearest neighbours are listed, so longer bonds may be left out."], "caution": "Some of these results are doubtful; see the notes after them.", "values": {"host_band_gap_eV": 0.47, "stable_charges": [1, 0], "transition_levels": [{"charges": "+1/0", "above_valence_band_eV": 0.37, "below_conduction_band_eV": 0.1}], "formation_energy_with_fermi_level_at_valence_band_top_eV": {"+1": 1.4, "0": 1.77, "-1": 2.31}, "formation_energy_with_fermi_level_in_mid_gap_eV": 1.63, "growth_for_these_energies": {"favours_the_defect": "most", "chemical_potentials_from_elements_at_0_K_eV": {"H": -0.71}, "in_equilibrium_with": ["H₂ gas at 1000 K and 1 bar"]}, "unpaired_electrons": {"+1": 0, "0": 1}}, "structure": {"cell": {"a": 4.495, "b": 3.636, "c": 5.639, "beta": 110.66}, "sites": [["Ge", "2e", 0.2421, 0.25, 0.389], ["S", "2e", 0.1326, 0.25, 0.7771]], "relaxed_in": "r²SCAN+rVV10", "starting_structure": "a calculated one from the Alexandria database"}, "ground_state": {"method": "r²SCAN+rVV10", "program": "our DFT code", "energy_above_hull_meV_per_atom": 50, "magnetic_order": "none"}, "notes_on_the_results": {"notes": ["The perfect crystal gains by a distortion that a defect or a carrier set off in another calculation, so it is probably unstable at 0 K, and these numbers are for the undistorted form.", "Aligned by the mean electrostatic potential, HSE06's valence-band top lies 0.11 eV below r²SCAN+rVV10's, and its conduction-band bottom 0.18 eV above r²SCAN+rVV10's, whose gap is 0.18 eV with the supercell's settings. Unless it is said below, a deep level stays put while those edges move, so its depth changes by that edge's shift.", "No negative state was found to be stable in the gap (though the crossing (0/−1) lies only 0.08 eV inside the conduction band).", "At a charge of +1, it has 1 S at 1.36 Å, and one Ge atom has moved 0.9 Å away from it. At a charge of 0, with one unpaired electron and 56% of the atoms' spin on two Ge, it has 1 S at 1.40 Å.", "The remaining notes are on the crystal's structure and ground state.", "Another structure of this formula, a measured one (COD 2107064) in space group Pnma, whose strongest bonds, judged by their lengths, form layers, lies 30 meV per atom below the crystal.", "In r²SCAN+rVV10, a gap as narrow as this crystal's is often half the real one, or less."], "on_the_method": {"known_error": "This sort of defect wasn't checked systematically, but donors' levels deeper than 0.1 eV were 0.4 eV from measured ones on average, and anion vacancies' 0.6 eV; formation energies were 0.5 eV off for Schottky and Frenkel pairs, nearly all in halides, and a like calculation of neutral oxygen vacancies was 0.8 eV off."}}, "run_times": {"this_property": ["Our DFT code, r²SCAN single point, 2 runs (4 atoms): 4 s (96 k-points) and 8 s (420 k-points) on 4 vCPUs (AMD EPYC).", "Our DFT code, r²SCAN single point with band energies, 4 runs (4 atoms, 270 k-points): from 5 s (bands at 20 k-points) to 10 s (bands at 390 k-points) on 4 vCPUs (AMD EPYC), summing to 29 s.", "Our DFT code, HSE06 single point with band energies, 3 runs (4 atoms, 180 k-points): from 54 s (bands at 5 k-points) to 69 s (bands at 10 k-points) on 16 vCPUs (AMD EPYC), summing to 3.0 min.", "Our DFT code, r²SCAN single point with band energies (4 atoms, 200 k-points, bands at 4 k-points): 6 s on 4 vCPUs (AMD EPYC).", "Our DFT code, r²SCAN DFPT Γ-point phonons, permittivity and Born charges with their ground state (4 atoms, 420 k-points, further k-points of its own for the field's response): 32 s on 16 vCPUs (AMD EPYC).", "pydefect, finite-size charge corrections, 15 runs: 2 to 3 s each on 4 vCPUs (Intel Xeon), summing to 32 s.", "Its runs, timed or not, include those on the perfect crystal, and any on an element, but not those behind its hull of competing phases."]}}